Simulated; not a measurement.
{"formula": "Cu", "space_group": "Fm-3m", "property": "the elastic constants, and the bulk, shear and Young's moduli", "method": {"name": "small strains, starting from the crystal as relaxed in SCAN", "program": "VASP 6.6.1", "run_in": "SCAN", "as_run": ["VASP strained the relaxed crystal, in SCAN."], "in_general": "The cell is strained slightly along each independent direction, its atoms are relaxed, and the elastic constants are read from the stresses, in the ground state's own method and magnetic order. The moduli are Hill's means for a dense polycrystal at 0 K. They say how a perfect crystal gives at first, and nothing of when it yields or breaks. Our DFT code, VASP or ABINIT gives the forces and stresses, and our own scripts fit the constants to them. Outside our DFT code they also relax the atoms, and they correct VASP's stress for its cutoff."}, "notes": ["VASP strained the relaxed crystal, in SCAN."], "structure": {"cell": {"a": 3.564}, "sites": [["Cu", "4a", 0, 0, 0]], "relaxed_in": "SCAN", "starting_structure": "a measured one from the Crystallography Open Database"}, "values": {"bulk_modulus_in_GPa": 159, "shear_modulus_in_GPa": 59, "Young's_modulus_in_GPa": 158}, "notes_on_the_results": {"notes": ["Elastic constants in GPa (atoms relaxed under strains of about 2%): C₁₁ = 200, C₁₂ = 139, C₄₄ = 91.9.", "A polycrystal, by Hill's mean: bulk modulus 159 GPa, shear modulus 59.2 GPa, Young's modulus 158 GPa, Poisson's ratio 0.33."]}, "run_times": {"this_calculation": ["The learned potential PET-OMat, finite-difference Hessian to precondition DFT's relaxation, 2 runs (1 atom): 1 s each on 4 vCPUs (Intel Xeon).", "VASP, SCAN relaxation in a fixed cell for the elastic constants, 2 runs (1 atom, 32×32×32 k-mesh, 1 step): 2.6 to 3.3 min each on 16 vCPUs.", "Together these used 94 vCPU-minutes."]}}